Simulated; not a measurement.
{"material": "Ti(0001) on Si₂N₂O(110) (sinoite structure)", "family": "metal films on ceramics with which they would react", "design": {"metal": "Ti(0001)", "substrate": "Si2N2O(110)"}, "interface": "Ti(0001) on Si₂N₂O(110) (sinoite structure)", "metal_structure": "hcp", "model": "A clean film on a clean face, at 0 K. It is strained to a common cell with at least six of its atoms to a layer, and never to a smaller one or a multiple of that, even where the two lattices match, so it usually meets the face at many different sites. The work of adhesion is the work to part them, or twice the metal's surface energy if that is less. The contact angle follows from it by the Young–Dupré equation.", "method": "r²SCAN+rVV10 with PAW at 450 eV, in the DFT code. The learned potential PET-MAD searched for the face's reconstruction and the film's placing, and DFT relaxed the lowest that it found, with the ceramic's lower half held and the film's outer layers rigid. There is no dipole correction. Each material's crystal and surface energy, and an insulator's band edges, were calculated once beforehand, and aren't among this design's timed runs.", "check_against_measurements": {"summary": "This method failed its check. On 45 pairs that would react, changes in the work of adhesion were 1.3 J/m² from those of liquid drops, mostly read at second hand, where 0.45 was allowed and predicting none gives 0.94. Under half of the large changes had the right sign. The drops' works were divided by 0.78, for temperature. A real drop lies on the products of its reaction, while this film lies on the unreacted crystal. The angle was not scored, and the height and any barrier are unchecked.", "properties": {}}, "work_of_adhesion_J_per_m2": 3.08, "work_to_part_J_per_m2": 3.08, "work_to_part_before_sides_relax_J_per_m2": 4.49, "work_to_part_by_PET_MAD_J_per_m2": 2.81, "given_back_as_sides_relax_J_per_m2": {"film": 0.27, "ceramic": 1.14}, "contact_angle_degrees": 74, "metal_surface_energy_J_per_m2": 2.4, "ceramic_surface_energy_mean_of_both_faces_J_per_m2": 2.17, "first_layer_above_highest_ceramic_atom_angstrom": 1.64, "first_layer_to_nearest_ceramic_atom": {"Ti–N": {"least_angstrom": 1.99, "mean_angstrom": 2.68, "film_atoms": 10, "film_atoms_near_the_least": 4, "near_means_within_angstrom": 0.35}, "Ti–Si": {"least_angstrom": 2.43, "mean_angstrom": 2.7, "film_atoms": 10, "film_atoms_near_the_least": 6, "near_means_within_angstrom": 0.35}, "Ti–O": {"least_angstrom": 2.28, "mean_angstrom": 3.16, "film_atoms": 10, "film_atoms_near_the_least": 3, "near_means_within_angstrom": 0.35}}, "in_the_top_angstrom_of_a_cell_of_the_bare_face": "1 N, 1 Si and 1 O", "area_angstrom2": 75.8, "film_principal_strains": [0.0277, -0.0072], "angle_as_laid_between_film_shortest_in_plane_bond_and_face_shortest_repeat_degrees": 0.0, "k_mesh": [5, 2, 1], "electron_barrier_with_HSE06_edges_eV": 3.1, "ceramic_HSE06_gap_on_its_mesh_eV": 6.68, "barrier_range_over_the_middle_atoms_eV": 0.45, "barrier_definition": "The bulk's HSE06 conduction edge, lined up on the electrostatic potential at the slab's middle atoms, less the slab's r²SCAN+rVV10 Fermi level. The range is the span of those atoms' line-ups. That span is between single sites of a thin, relaxed slab, and isn't the mean's error. In 173 test designs the innermost atoms alone moved the mean by at most about 0.25 eV.", "bulk_HSE06_and_r2SCAN_edges_seconds_on_16_CPUs": 11, "crystals": ["Si₂N₂O is indexed in Cmc21, with a = 8.867 Å, b = 5.481 Å, c = 4.845 Å, as DFT relaxed it. It started from the Crystallography Open Database's entry 2000185, which PET-MAD relaxed first."], "structure_relaxed_by_PET_MAD": {"cell_angstrom": [[0.0, 5.212, 0.0], [-14.535, 0.0, 0.0], [0.0, 0.0, 27.526]], "elements": ["N", "N", "N", "Si", "Si", "Si", "O", "O", "O", "N", "N", "N", "Si", "Si", "Si", "Si", "Si", "Si", "N", "N", "N", "O", "O", "O", "Si", "Si", "Si", "N", "N", "N", "N", "N", "N", "Si", "Si", "Si", "O", "O", "O", "N", "N", "N", "Si", "Si", "Si", "Si", "Si", "Si", "N", "N", "N", "O", "O", "O", "Si", "Si", "Si", "N", "N", "N", "Ti", "Ti", "Ti", "Ti", "Ti", "Ti", "Ti", "Ti", "Ti", "Ti", "Ti", "Ti", "Ti", "Ti", "Ti", "Ti", "Ti", "Ti", "Ti", "Ti", "Ti", "Ti", "Ti", "Ti", "Ti", "Ti", "Ti", "Ti", "Ti", "Ti", "Ti", "Ti", "Ti", "Ti", "Ti", "Ti", "Ti", "Ti", "Ti", "Ti"], "positions_angstrom": [[-8.956, 3.495, 5.5], [-4.111, 3.495, 5.5], [-13.801, 3.495, 5.5], [-7.454, 3.856, 5.913], [-2.609, 3.856, 5.913], [-12.299, 3.856, 5.913], [-6.872, 0.126, 6.029], [-2.026, 0.126, 6.029], [-11.716, 0.126, 6.029], [-6.505, 2.692, 6.653], [-1.66, 2.692, 6.653], [-11.35, 2.692, 6.653], [-4.81, 2.925, 6.9], [-14.5, 2.925, 6.9], [-9.655, 2.925, 6.9], [-7.26, 1.242, 7.186], [-2.415, 1.242, 7.186], [-12.105, 1.242, 7.186], [-8.94, 1.427, 7.472], [-4.095, 1.427, 7.472], [-13.785, 1.427, 7.472], [-9.468, 4.005, 8.137], [-4.623, 4.005, 8.137], [-14.313, 4.005, 8.137], [-4.847, 0.339, 8.589], [-0.002, 0.339, 8.589], [-9.692, 0.339, 8.589], [-6.523, 0.718, 8.65], [-1.678, 0.718, 8.65], [-11.368, 0.718, 8.65], [-8.959, 0.612, 10.136], [-4.111, 0.594, 10.152], [-13.785, 0.501, 10.147], [-7.276, 0.986, 10.156], [-2.425, 0.92, 10.182], [-12.111, 0.882, 10.208], [-7.006, 2.555, 10.474], [-2.19, 2.46, 10.633], [-11.846, 2.381, 10.803], [-6.548, 5.147, 11.338], [-1.688, 5.028, 11.326], [-11.37, 5.017, 11.365], [-4.856, 5.333, 11.624], [-14.531, 5.186, 11.598], [-9.682, 5.254, 11.574], [-7.261, 3.593, 11.692], [-2.488, 3.553, 11.799], [-12.058, 3.523, 11.94], [-8.959, 3.76, 11.957], [-4.163, 3.832, 12.077], [-13.75, 3.772, 12.255], [-9.385, 1.135, 12.819], [-4.533, 1.196, 12.91], [-14.223, 1.096, 12.755], [-4.917, 2.9, 13.347], [-0.094, 2.614, 13.246], [-9.55, 2.781, 13.251], [-6.626, 2.926, 13.118], [-1.79, 2.921, 13.234], [-11.312, 3.036, 13.459], [-4.23, 3.658, 15.666], [-2.84, 6.726, 14.639], [-7.2, 3.528, 14.907], [-5.679, 6.034, 15.032], [-10.147, 3.691, 15.447], [-8.673, 6.098, 15.008], [-13.003, 3.784, 14.885], [-11.558, 6.559, 14.86], [-16.03, 3.992, 15.018], [-14.293, 6.387, 15.411], [-5.858, 4.629, 17.451], [-4.323, 6.94, 17.367], [-8.529, 4.637, 17.422], [-7.141, 7.233, 17.232], [-11.721, 4.869, 17.251], [-10.0, 7.034, 17.344], [-14.397, 4.483, 17.379], [-12.723, 7.46, 17.311], [-2.595, 4.841, 17.409], [-16.105, 7.44, 17.163], [-4.236, 3.674, 19.713], [-2.783, 6.281, 19.713], [-7.143, 3.674, 19.713], [-5.69, 6.281, 19.713], [-10.05, 3.674, 19.713], [-8.597, 6.281, 19.713], [-12.957, 3.674, 19.713], [-11.504, 6.281, 19.713], [-15.864, 3.674, 19.713], [-14.411, 6.281, 19.713], [-5.69, 4.543, 22.026], [-4.236, 7.149, 22.026], [-8.597, 4.543, 22.026], [-7.143, 7.149, 22.026], [-11.504, 4.543, 22.026], [-10.05, 7.149, 22.026], [-14.411, 4.543, 22.026], [-12.957, 7.149, 22.026], [-2.783, 4.543, 22.026], [-15.864, 7.149, 22.026]]}, "structure_relaxed_by_DFT": {"cell_angstrom": [[0.0, 5.212, 0.0], [-14.535, 0.0, 0.0], [0.0, 0.0, 27.526]], "elements": ["N", "N", "N", "Si", "Si", "Si", "O", "O", "O", "N", "N", "N", "Si", "Si", "Si", "Si", "Si", "Si", "N", "N", "N", "O", "O", "O", "Si", "Si", "Si", "N", "N", "N", "N", "N", "N", "Si", "Si", "Si", "O", "O", "O", "N", "N", "N", "Si", "Si", "Si", "Si", "Si", "Si", "N", "N", "N", "O", "O", "O", "Si", "Si", "Si", "N", "N", "N", "Ti", "Ti", "Ti", "Ti", "Ti", "Ti", "Ti", "Ti", "Ti", "Ti", "Ti", "Ti", "Ti", "Ti", "Ti", "Ti", "Ti", "Ti", "Ti", "Ti", "Ti", "Ti", "Ti", "Ti", "Ti", "Ti", "Ti", "Ti", "Ti", "Ti", "Ti", "Ti", "Ti", "Ti", "Ti", "Ti", "Ti", "Ti", "Ti", "Ti"], "positions_angstrom": [[-8.956, 3.495, 5.5], [-4.111, 3.495, 5.5], [-13.801, 3.495, 5.5], [-7.454, 3.856, 5.913], [-2.609, 3.856, 5.913], [-12.299, 3.856, 5.913], [-6.872, 0.126, 6.029], [-2.026, 0.126, 6.029], [-11.716, 0.126, 6.029], [-6.505, 2.692, 6.653], [-1.66, 2.692, 6.653], [-11.35, 2.692, 6.653], [-4.81, 2.925, 6.9], [-14.5, 2.925, 6.9], [-9.655, 2.925, 6.9], [-7.26, 1.242, 7.186], [-2.415, 1.242, 7.186], [-12.105, 1.242, 7.186], [-8.94, 1.427, 7.472], [-4.095, 1.427, 7.472], [-13.785, 1.427, 7.472], [-9.468, 4.005, 8.137], [-4.623, 4.005, 8.137], [-14.313, 4.005, 8.137], [-4.847, 0.339, 8.589], [-0.002, 0.339, 8.589], [-9.692, 0.339, 8.589], [-6.523, 0.718, 8.65], [-1.678, 0.718, 8.65], [-11.368, 0.718, 8.65], [-8.963, 0.615, 10.131], [-4.117, 0.584, 10.143], [-13.784, 0.502, 10.135], [-7.276, 0.983, 10.166], [-2.431, 0.913, 10.187], [-12.111, 0.892, 10.22], [-6.984, 2.543, 10.488], [-2.188, 2.449, 10.628], [-11.845, 2.398, 10.781], [-6.55, 5.13, 11.319], [-1.692, 5.008, 11.295], [-11.37, 5.024, 11.367], [-4.861, 5.312, 11.621], [-14.539, 5.176, 11.586], [-9.677, 5.248, 11.581], [-7.269, 3.59, 11.7], [-2.49, 3.544, 11.798], [-12.063, 3.526, 11.943], [-8.973, 3.739, 11.919], [-4.166, 3.811, 12.058], [-13.759, 3.763, 12.217], [-9.345, 1.131, 12.815], [-4.558, 1.193, 12.875], [-14.27, 1.096, 12.724], [-4.928, 2.881, 13.34], [-0.078, 2.619, 13.262], [-9.543, 2.784, 13.249], [-6.638, 2.952, 13.134], [-1.776, 2.944, 13.227], [-11.314, 3.02, 13.444], [-4.213, 3.65, 15.631], [-2.79, 6.76, 14.714], [-7.209, 3.575, 14.94], [-5.62, 5.969, 14.998], [-10.135, 3.75, 15.399], [-8.616, 6.069, 14.961], [-12.985, 3.753, 14.943], [-11.572, 6.548, 14.846], [-16.06, 4.033, 15.006], [-14.264, 6.384, 15.386], [-5.819, 4.602, 17.421], [-4.284, 6.962, 17.372], [-8.516, 4.597, 17.373], [-7.095, 7.205, 17.23], [-11.653, 4.854, 17.23], [-9.96, 7.051, 17.29], [-14.372, 4.498, 17.346], [-12.73, 7.425, 17.312], [-2.606, 4.807, 17.389], [-16.012, 7.408, 17.195], [-4.218, 3.661, 19.669], [-2.765, 6.267, 19.669], [-7.125, 3.661, 19.669], [-5.672, 6.267, 19.669], [-10.032, 3.661, 19.669], [-8.579, 6.267, 19.669], [-12.939, 3.661, 19.669], [-11.486, 6.267, 19.669], [-15.846, 3.661, 19.669], [-14.393, 6.267, 19.669], [-5.672, 4.53, 21.982], [-4.218, 7.136, 21.982], [-8.579, 4.53, 21.982], [-7.125, 7.136, 21.982], [-11.486, 4.53, 21.982], [-10.032, 7.136, 21.982], [-14.392, 4.53, 21.982], [-12.939, 7.136, 21.982], [-2.765, 4.53, 21.982], [-15.846, 7.136, 21.982]]}, "notes_on_the_results": {"warnings": ["By PET-MAD's energies of known phases, these two would react, by 0.77 eV an atom. This is their contact before any new phase has grown."]}, "run_times": ["search of a film's placings with PET-MAD (100 atoms): 97 s on 16 vCPUs (AMD EPYC).", "r²SCAN+rVV10 relaxation of a slab, 5 runs (40 to 100 atoms): 57 to 465 s each on 16 vCPUs (AMD EPYC, Intel Xeon).", "r²SCAN+rVV10 levels of a slab (100 atoms): 51 s on 16 vCPUs (AMD EPYC)."]}